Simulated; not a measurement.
{"formula": "Sr3Pt3Al", "space_group": "Cmcm", "property": "optical response and colour of a metal", "method": {"name": "r²SCAN", "program": "dft", "known_error": "In our tests on 21 metals, its reflectance near 633 nm missed the measured one by 4 percentage points in the median, but by 19 to 28 in copper, TiN and AuAl₂, and in an earlier test by 38 in VN."}, "notes": ["The spectrum is that of independent particles, without local fields or spin–orbit coupling. The free electrons' damping isn't calculated, but taken as 0.1 eV. The transitions between bands are smeared by 0.1 eV, and their lifetimes, which would smooth peaks and dips, are left out.", "A reflectance is a flat surface's at normal incidence, and the colour is that of its mirror reflection in daylight. They and ε are means over polarisations. The film is free-standing and has that mean ε, and the sunlight is AM1.5G. The sphere is far smaller than the wavelength, and a value for a range is a mean over photon energy.", "The lowest plasmon is taken as the first energy at which ε₁ rises through zero with an ε₂ under 2, or under 5 if that zero is sharp. The strongest peak of energy loss can lie far higher. Over 8 eV ε₁ often grazes zero, so the plasmon can be many eV wide, and another zero could have counted. Its energy hasn't been tested against measurement."], "values": {"unscreened_plasma_energy_of_free_electrons_eV": 2.97, "least_unscreened_plasma_energy_over_polarisations_eV": 2.05, "polarisation_of_plasmon_and_onset": "along a", "lowest_plasmon_eV": 11.48, "interband_onset_eV": null, "reflectance_percent": {"450 nm": 38, "550 nm": 45, "633 nm": 50, "650 nm": 51}, "permittivity_at_633_nm": {"ε1": -2.9, "ε2": 9.0}, "interband_ε2": {"0.5 eV": 83, "0.75 eV": 45, "1 eV": 23, "1.25 eV": 18, "1.5 eV": 14, "2 eV": 8.9, "3 eV": 7.0, "5 eV": 5.0}, "plasmonic_quality_−ε1/ε2_at_633_nm": 0.32, "colour_CIELAB": {"L*": 73, "a*": 4, "b*": 9, "C*": 10}, "sunlight_absorbed_by_an_opaque_piece_percent": 44, "daylight_through_a_10_nm_film_percent": 48, "width_of_hyperbolic_range_eV": 0.0, "absorption_of_a_small_sphere_in_water_um2_per_um3": {"400 to 700 nm": 28, "700 to 1350 nm": 7.4}, "mean_interband_ε2_from_800_to_2500_nm": 32}, "structure": {"cell": {"a": 4.238, "b": 11.303, "c": 14.492}, "sites": [["Sr", "4c", 0, 0.0028, 0.25], ["Sr", "8f", 0, 0.2791, 0.607], ["Pt", "4c", 0, 0.3125, 0.25], ["Pt", "8f", 0, 0.4313, 0.0823], ["Al", "4a", 0, 0, 0]], "relaxed_in": "r²SCAN", "starting_structure": "a calculated one from the Alexandria database"}, "ground_state": {"method": "r²SCAN", "program": "dft", "energy_above_hull_meV_per_atom": 29, "magnetic_order": "none"}, "notes_on_the_results": {"notes": ["The free electrons' plasma energy is 2.97 eV (3.7 along a, 2.1 along b and 2.9 along c). The plasmon is given for light polarised along a, where the crystal conducts best. That polarisation's ε₁ first rises through zero at 2.50 eV, but with an ε₂ of 4.4 that is too damped to count as a plasmon. With such a loss a zero counts only if its width is under a fifth of its energy, and this one's width is 0.54 eV. The lowest zero that is sharp, or has little loss, is the plasmon at 11.48 eV.", "For light polarised along a, the ε₂ of the transitions between bands is already over 1 at 0.3 eV, the lowest energy that is looked at, so no onset is given. A clear window, in which it stays under 1 just above the plasmon, is looked for only where the plasmon lies under 5 eV.", "At 633 nm, by axis, ε is −7.5 + 7.1i along a, −0.12 + 8.1i along b and −0.97 + 12i along c. Depending on the polarisation, it reflects 65% along a, 39% along b and 47% along c, a contrast of 26 points.", "Between 0.5 and 5 eV, a small sphere of it in water absorbs with its most prominent peak at 2.34 eV, where its cross-section for each volume is 33 μm² per μm³ and ε is −2.7 + 4.2i for the polarisation that absorbs most. By 5 eV that cross-section has risen further, to 98. The sphere's plasmon needs ε₁ near −3.5 and a small ε₂.", "From 1.98 eV to 4.54 eV, ε₁ is negative for one polarisation and positive for another, and that is the widest of several such stretches. But to count as hyperbolic it has to be larger in size than ε₂ in both, and no such range is 0.05 eV wide. Within that stretch it comes nearest at 2.37 eV, where ε is −2.2 + 4.1i along a, 3.5 + 6.9i along b and −2.7 + 10i along c."]}, "run_times": {"this_property": ["r²SCAN single point with independent-particle optics (14 atoms, 160 k-points, 40-point k-mesh for the optics, 246 bands, k·p interpolation between the k-points): 3.5 min on 4 vCPUs (AMD EPYC)."]}}